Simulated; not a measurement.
{"formula": "Hf4InC2Se", "space_group": "P-6m2", "property": "electric field gradients and quadrupole couplings", "method": {"name": "r²SCAN", "program": "dft", "known_error": "In our tests on 74 crystals, 83 quadrupole couplings of various elements lay typically 10% from the measured ones, and within 25% four times in five, though small ones can be far off."}, "notes": ["The gradients are for atoms at rest. Vzz is the tensor's principal value of largest size. A coupling is the size of eQVzz/h, for the isotope's tabulated quadrupole moment Q (Stone, IAEA, INDC(NDS)-0833, 2021). A site's number counts its element's sites in the structure's order.", "Spin–orbit coupling is left out, which can move the gradients at and beside Hf and In. In our tests it moved some heavy elements' by next to nothing, and Bi's in Bi₂Se₃ by over half."], "caution": "Some of these results are doubtful; see the notes after them.", "values": {"sites": {"Hf1": {"Vzz_1e21_V_per_m2": 5.35, "asymmetry": 0.0, "isotope": "177Hf", "quadrupole_coupling_size_MHz": 436, "highest_NQR_line_MHz": 93.4}, "Hf2": {"Vzz_1e21_V_per_m2": 10.1, "asymmetry": 0.0, "isotope": "177Hf", "quadrupole_coupling_size_MHz": 827, "highest_NQR_line_MHz": 177}, "In": {"Vzz_1e21_V_per_m2": -26.4, "asymmetry": 0.0, "Vzz_axis": "along c", "isotope": "115In", "quadrupole_coupling_size_MHz": 492, "highest_NQR_line_MHz": 82.0}, "C": {"Vzz_1e21_V_per_m2": 0.22, "asymmetry": 0.0}, "Se": {"Vzz_1e21_V_per_m2": 10.6, "asymmetry": 0.0}}}, "structure": {"cell": {"a": 3.373, "c": 13.586}, "sites": [["Hf", "2g", 0, 0, 0.3571], ["Hf", "2h", "1/3", "2/3", 0.1806], ["In", "1a", 0, 0, 0], ["C", "2i", "2/3", "1/3", 0.2689], ["Se", "1d", "1/3", "2/3", 0.5]], "relaxed_in": "r²SCAN", "starting_structure": "a calculated one from the Open Quantum Materials Database"}, "ground_state": {"method": "r²SCAN", "program": "dft", "energy_above_hull_meV_per_atom": 4, "magnetic_order": "none"}, "notes_on_the_results": {"notes": ["By Löwdin's projections, In's p orbital along the axis of Vzz holds 1.06 electrons, and the two across it 0.63 each on average. These counts move charge from anions to cations, so they compare only between sites with like neighbours, and to about 0.03 electron. In our tests such counts followed large changes of a gradient, but not always those of about 10%.", "At Hf1, Hf2, C and Se, a coarser mesh of k-points may change the gradient by up to a quarter, or by 0.04 × 10²¹ V/m² where it is small."]}, "run_times": {"this_property": ["r²SCAN single point with electric field gradients (8 atoms, 3,456 k-points): 22 s on 16 vCPUs (AMD EPYC).", "r²SCAN single point with electric field gradients (8 atoms, 1,805 k-points): 50 s on 4 vCPUs (AMD EPYC).", "r²SCAN single point (8 atoms, 900 k-points): 54 s on 4 vCPUs (AMD EPYC).", "Together these used 13 vCPU-minutes."]}}